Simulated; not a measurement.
{"formula": "Hg3CdS4", "space_group": "I-42m", "property": "shifts of the vibrations at Γ with pressure", "method": {"name": "harmonic modes at Γ, from force constants by displacements in r²SCAN+rVV10, in cells with 1% less and more volume, with the shape and atoms relaxed", "program": "The DFT code, with our own scripts for the modes and their slopes", "known_error": "In our tests on 14 insulators without moments, half of 62 measured slopes, all under 10 cm⁻¹ per GPa, were met within 0.4, and nine in ten within 1.1."}, "notes": ["A Grüneisen parameter is −d ln ν/d ln V, and a slope is that times the frequency over the bulk modulus, both at zero pressure and 0 K.", "Under 50 cm⁻¹ neither a Grüneisen parameter nor a slope counts as a value, since a small error in the forces can change them much.", "In our tests, two codes' Grüneisen parameters differed by up to 0.15 for lines above 170 cm⁻¹, and mostly by up to 0.4 for those from 90 to 150, and none under 90 was compared. For a line near 90 cm⁻¹ that pressure softens fast, they were −5.9 and −4.4.", "Polar modes are taken at their transverse frequencies.", "The values leave out spin–orbit coupling.", "The remaining notes are on the crystal's structure and ground state.", "The ground state's two gaps alone don't show whether spin–orbit coupling has inverted the bands."], "caution": "Some of these results are doubtful; see the notes after them.", "structure": {"cell": {"a": 5.883, "c": 11.767}, "sites": [["Hg", "2a", 0, 0, 0], ["Hg", "4d", 0, 0.5, 0.25], ["Cd", "2b", 0, 0, 0.5], ["S", "8i", 0.2484, 0.2484, 0.3758]], "relaxed_in": "r²SCAN+rVV10", "starting_structure": "a calculated one from the Alexandria database"}, "values": {"highest_mode_slope_cm-1_per_GPa": 7.4, "highest_mode_gruneisen_parameter": 1.61, "least_gruneisen_parameter_of_modes_from_50_cm-1": 1.2, "modes": [{"frequency_cm-1": 19, "symmetry": "E", "allowed_in": "Raman and infrared", "gruneisen_parameter": null, "slope_cm-1_per_GPa": null, "kinetic_energy_and_motion": "Hg 86%"}, {"frequency_cm-1": 23, "symmetry": "B1", "allowed_in": "Raman", "gruneisen_parameter": null, "slope_cm-1_per_GPa": null, "kinetic_energy_and_motion": "Hg 95%"}, {"frequency_cm-1": 36, "symmetry": "B2", "allowed_in": "Raman and infrared", "gruneisen_parameter": null, "slope_cm-1_per_GPa": null, "kinetic_energy_and_motion": "Hg 57%, Cd 35%"}, {"frequency_cm-1": 42, "symmetry": "E", "allowed_in": "Raman and infrared", "gruneisen_parameter": null, "slope_cm-1_per_GPa": null, "kinetic_energy_and_motion": "Hg 66%, Cd 26%"}, {"frequency_cm-1": 104, "symmetry": "E", "allowed_in": "Raman and infrared", "gruneisen_parameter": 1.3, "slope_cm-1_per_GPa": 2.2, "kinetic_energy_and_motion": "Hg 61%, Cd 35%"}, {"frequency_cm-1": 111, "symmetry": "B2", "allowed_in": "Raman and infrared", "gruneisen_parameter": 1.2, "slope_cm-1_per_GPa": 2.2, "kinetic_energy_and_motion": "Hg 62%, Cd 33%"}, {"frequency_cm-1": 187, "symmetry": "E", "allowed_in": "Raman and infrared", "gruneisen_parameter": 2.27, "slope_cm-1_per_GPa": 6.8, "kinetic_energy_and_motion": "S 82%; stretches Hg–S"}, {"frequency_cm-1": 187, "symmetry": "B2", "allowed_in": "Raman and infrared", "gruneisen_parameter": 2.27, "slope_cm-1_per_GPa": 6.8, "kinetic_energy_and_motion": "S 81%; stretches Hg–S"}, {"frequency_cm-1": 261, "symmetry": "E", "allowed_in": "Raman and infrared", "gruneisen_parameter": 1.71, "slope_cm-1_per_GPa": 7.2, "kinetic_energy_and_motion": "S 94%; stretches Hg–S"}, {"frequency_cm-1": 267, "symmetry": "A2", "allowed_in": "neither Raman nor infrared", "gruneisen_parameter": 1.56, "slope_cm-1_per_GPa": 6.7, "kinetic_energy_and_motion": "S 100%; stretches Hg–S"}, {"frequency_cm-1": 271, "symmetry": "A1", "allowed_in": "Raman", "gruneisen_parameter": 1.5, "slope_cm-1_per_GPa": 6.5, "kinetic_energy_and_motion": "S 100%; stretches Hg–S"}, {"frequency_cm-1": 274, "symmetry": "E", "allowed_in": "Raman and infrared", "gruneisen_parameter": 1.7, "slope_cm-1_per_GPa": 7.5, "kinetic_energy_and_motion": "S 91%; stretches Cd–S and Hg–S"}, {"frequency_cm-1": 278, "symmetry": "B1", "allowed_in": "Raman", "gruneisen_parameter": 1.58, "slope_cm-1_per_GPa": 7.1, "kinetic_energy_and_motion": "S 95%; stretches Hg–S"}, {"frequency_cm-1": 282, "symmetry": "A1", "allowed_in": "Raman", "gruneisen_parameter": 1.44, "slope_cm-1_per_GPa": 6.5, "kinetic_energy_and_motion": "S 100%"}, {"frequency_cm-1": 285, "symmetry": "B2", "allowed_in": "Raman and infrared", "gruneisen_parameter": 1.61, "slope_cm-1_per_GPa": 7.4, "kinetic_energy_and_motion": "S 92%; stretches Cd–S and Hg–S"}], "bulk_modulus_GPa": 62, "percent_change_of_axes_for_1_percent_of_volume": {"a": 0.34, "c": 0.33}}, "ground_state": {"method": "r²SCAN+rVV10", "program": "dft", "energy_above_hull_meV_per_atom": 35, "magnetic_order": "none"}, "notes_on_the_results": {"notes": ["The lowest frequency is too near zero to tell whether the crystal would distort, since for such a vibration a real one under 20 cm⁻¹ can't be told from an imaginary one.", "A separate calculation of its harmonic spectrum, by frozen waves, found no imaginary mode at its own wavevectors.", "The remaining notes are on the crystal's structure and ground state.", "In r²SCAN+rVV10, a gap as narrow as this crystal's is often half the real one, or less."]}, "run_times": {"this_property": ["r²SCAN+rVV10 relaxation in a fixed cell, 5 runs (8 atoms, 200 k-points, 1 step): 6 to 7 s each on 16 vCPUs (AMD EPYC), summing to 34 s.", "r²SCAN+rVV10 finite-difference Γ-point phonons with their ground state, 4 runs (8 atoms): from 64 s (200 k-points) to 3.0 min (800 k-points) on 16 vCPUs (AMD EPYC), summing to 9.5 min.", "Together these used 2.7 vCPU-hours."]}}